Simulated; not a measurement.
{"formula": "Mg2NiSn2", "space_group": "C2/m", "property": "relaxed structure and formation energy", "method": {"name": "r²SCAN", "program": "dft", "known_error": "On alloys and other crystals with few anions or none in our tests, it missed measured formation enthalpies by 0.05 eV per atom and volumes by 1.5% on average. Its competing phases and elements may have used any of our builds. Put on one zero, their energies agreed within 0.13 meV per atom in nine of ten, but about one magnetic run in fifty ended in another state."}, "notes": ["The values with spin–orbit coupling rest on a further run, with no atom moved. All the others leave it out.", "The hull is built from a list of measured and predicted phases of these elements, in the same method. Most of those were relaxed by a learned potential and then loosely by DFT, which in a few left the potential's cell as it was.", "In our tests the cohesive energies of 22 transition metals missed by 0.4 eV per atom on average, and a compound carries its elements' errors in proportion.", "The states at the Fermi level are averaged over about 0.1 eV.", "A label such as Mg1 counts that element's sites, in the structure's order.", "The formation energy is relative to hcp Mg, ferromagnetic fcc Ni and grey Sn.", "r²SCAN puts grey tin, the reference for Sn, about 0.1 eV per atom too far below white tin, the metal (against the real difference in Mehl et al., arXiv:2010.07168). So a metal's formation energy can be about 0.1 eV too high for each Sn atom, as our fit to measured intermetallics also finds, with a wide scatter. That changes its energy above the hull only where elemental Sn is a competing phase."], "values": {"formation_energy_eV_per_atom": -0.162, "energy_above_hull_meV_per_atom": 81, "cohesive_energy_eV_per_atom": 3.08, "band_gap_eV": 0.0, "states_at_fermi_level_per_eV_per_atom": 0.38, "unenhanced_sommerfeld_coefficient_mJ_per_K2_per_mol_of_atoms": 0.9, "density_g_per_cm3": 5.53, "volume_Å3_per_atom": 20.72, "magnetic_order": "none", "formation_energy_with_spin_orbit_eV_per_atom": -0.162, "band_gap_with_spin_orbit_eV": 0.0, "states_at_fermi_level_with_spin_orbit_per_eV_per_atom": 0.38, "dimensions_of_bonding": 3, "is_polar": false, "nearest_neighbours_Å": {"Ni–Sn": 2.56, "Mg–Ni": 2.78}, "neighbours": {"Mg1": "3 Ni (1 at 2.78 and 2 at 3.00 Å), 7 Sn at 2.99 to 3.27 Å and 3 Mg (1 at 3.25 and 2 at 3.48 Å)", "Mg2": "2 Ni at 2.85 Å, 6 Sn at 2.86 to 3.37 Å and 3 Mg (1 at 3.25 and 2 at 3.48 Å)", "Ni": "4 Sn (3 at 2.56 and 1 at 2.63 Å) and 5 Mg (1 at 2.78, 2 at 2.85 and 2 at 3.00 Å)", "Sn1": "3 Ni (2 at 2.56 and 1 at 2.63 Å), 3 Sn (1 at 2.99 and 2 at 3.17 Å) and 6 Mg at 3.04 to 3.27 Å", "Sn2": "1 Ni at 2.56 Å, 1 Sn at 2.86 Å and 7 Mg (5 at 2.86 to 2.99 and 2 at 3.37 Å)"}, "lowest_mixture_of_other_formulas": [{"formula": "MgNiSn", "space_group": "Pnma", "share_of_atoms": 0.6, "formation_energy_eV_per_atom": -0.274, "structure_is_from": "Alexandria"}, {"formula": "Mg2Sn", "space_group": "Fm-3m", "share_of_atoms": 0.3, "formation_energy_eV_per_atom": -0.26, "structure_is_from": "the Materials Project"}, {"formula": "Sn", "share_of_atoms": 0.1}], "energy_above_that_mixture_meV_per_atom": 81}, "structure": {"cell": {"a": 9.829, "b": 4.209, "c": 10.855, "beta": 112.66}, "sites": [["Mg", "4i", -0.0195, 0, 0.3168], ["Mg", "4i", 0.1868, 0, 0.1441], ["Ni", "4i", 0.2977, 0, 0.6738], ["Sn", "4i", 0.3354, 0, 0.447], ["Sn", "4i", 0.4647, 0, 0.116]], "relaxed_in": "r²SCAN", "before_relaxation": {"source": "a guess, made by putting other elements into a known structure and scaling its cell", "space_group": "C2/m", "cell": {"a": 10.458, "b": 4.28, "c": 10.335, "beta": 117.86}, "sites": [["Mg", "4i", 0.0001, 0, 0.3339], ["Mg", "4i", 0.1865, 0, 0.1098], ["Ni", "4i", 0.2786, 0, 0.6496], ["Sn", "4i", 0.3369, 0, 0.4392], ["Sn", "4i", 0.4873, 0, 0.1282]]}}, "notes_on_the_results": {"notes": ["DFT reaches this structure both by itself and after a learned potential has taken the relaxation's first steps. No distortion of lower symmetry was looked for, except any that an order of spins or orbitals brings, so the crystal may be unstable against one.", "Another structure of this formula, one from Alexandria in space group I4_1/amd, lies 1 meV per atom above the crystal, which counts as a tie, and has nearly the same volume.", "No lower state came from starting with parallel or opposed spins."]}, "run_times": {"relaxation_and_ground_state": ["The learned potential PET-OMat, first guess at the structure, which DFT may not use (10 atoms): 10 s on 4 vCPUs (AMD EPYC).", "r²SCAN single point, 5 runs (10 atoms): from 13 s (162 k-points, light settings) to 15 s (192 k-points, light settings) on 4 vCPUs (AMD EPYC), summing to 71 s.", "r²SCAN single point, 9 runs: from 6 s (10 atoms, 180 k-points, spin-polarised, light settings) to 16 s (20 atoms, 96 k-points, spin-polarised, light settings) on 16 vCPUs (AMD EPYC), summing to 1.8 min.", "r²SCAN relaxation, 4 runs (10 atoms): from 9 s (100 k-points, 2 steps) to 30 s (540 k-points, 7 steps) on 16 vCPUs (AMD EPYC), summing to 72 s.", "r²SCAN single point with band energies (10 atoms, 240 k-points, bands at 282 k-points): 15 s on 16 vCPUs (AMD EPYC).", "r²SCAN single point with density of states (10 atoms, 108 k-points, 864-point k-mesh for the density of states): 11 s on 16 vCPUs (AMD EPYC).", "r²SCAN+SOC single point with density of states (10 atoms, 108 k-points, 864-point k-mesh for the density of states): 37 s on 16 vCPUs (AMD EPYC).", "Together these used 71 vCPU-minutes."]}}